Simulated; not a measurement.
{"series": "Ions by the loss of X from NBrX, in the gas", "what_changes": "the ligand X", "about": "These values are gathered from the members' own records, and the series may have further members that aren't given here. A pair of members is compared in the methods that have both. The methods disagree on it if two put it in opposite orders, each by more than any stated margin, and it's otherwise too close to tell if one is within that margin. Signs are counted likewise. A percentage is null where the mean size is within the margin. Agreement between methods doesn't show that they're right.", "quantities": [{"quantity": "the threshold at 0 K of dissociative attachment, with the electron on what is lost, in eV", "methods_and_checks": ["A threshold is the least energy that an electron has to bring for the parts at rest, with no barrier or resonance calculated, and a negative one means that the step gives out energy. Single points in PySCF, in a triple-zeta basis with diffuse functions (quadruple zeta for CCSD(T)), on ωB97X-D3(BJ) structures, with a shared spin–orbit shift and, unless the value is vertical, zero-point energy. A member may never have been made. Each ion has the lowest form that any start reached. Other isomers weren't searched for, and may lie lower. Thresholds of attachment aren't checked against measurements."], "members": [{"member": "e⁻ + NHBr → NBr + H⁻ (X = H)", "ωB97M-V": 2.67, "PBE0-D3(BJ)": 2.76, "r²SCAN-D4": 2.62, "B2GP-PLYP-D3(BJ)": 2.83, "CCSD(T)": 2.68}, {"member": "e⁻ + NClBr → NBr + Cl⁻ (X = Cl)", "ωB97M-V": -1.5, "PBE0-D3(BJ)": -1.39, "r²SCAN-D4": -1.45, "B2GP-PLYP-D3(BJ)": -1.53, "CCSD(T)": -1.52}, {"member": "e⁻ + NBr2 → NBr + Br⁻ (X = Br)", "ωB97M-V": -1.74, "PBE0-D3(BJ)": -1.65, "r²SCAN-D4": -1.69, "B2GP-PLYP-D3(BJ)": -1.72, "CCSD(T)": -1.74}], "agreement": {"margin": 0.05, "all methods": {"on_each_member's_sign": {"agree": 3, "disagree": 0}, "on_each_pair's_order": {"agree": 3, "disagree": 0}}, "PBE0-D3(BJ) against ωB97M-V": {"on_each_member's_sign": {"agree": 3, "disagree": 0}, "on_each_pair's_order": {"agree": 3, "disagree": 0}, "mean_difference": 0.0967, "mean_absolute_difference_as_percent_of_the_mean_size": 4.9, "mean_absolute_difference_in_changes_between_members_as_percent_of_their_mean_size": 0.5}, "r²SCAN-D4 against ωB97M-V": {"on_each_member's_sign": {"agree": 3, "disagree": 0}, "on_each_pair's_order": {"agree": 3, "disagree": 0}, "mean_difference": 0.0167, "mean_absolute_difference_as_percent_of_the_mean_size": 2.5, "mean_absolute_difference_in_changes_between_members_as_percent_of_their_mean_size": 2.3}, "B2GP-PLYP-D3(BJ) against ωB97M-V": {"on_each_member's_sign": {"agree": 3, "disagree": 0}, "on_each_pair's_order": {"agree": 3, "disagree": 0}, "mean_difference": 0.05, "mean_absolute_difference_as_percent_of_the_mean_size": 3.6, "mean_absolute_difference_in_changes_between_members_as_percent_of_their_mean_size": 4.3}, "CCSD(T) against ωB97M-V": {"on_each_member's_sign": {"agree": 3, "disagree": 0}, "on_each_pair's_order": {"agree": 3, "disagree": 0}, "mean_difference": -0.00333, "mean_absolute_difference_as_percent_of_the_mean_size": 0.5, "mean_absolute_difference_in_changes_between_members_as_percent_of_their_mean_size": 0.7}}}, {"quantity": "the threshold at 0 K of dissociative ionisation, in eV", "methods_and_checks": ["A threshold is the least energy that an electron has to bring for the parts at rest, with no barrier or resonance calculated, and a negative one means that the step gives out energy. Single points in PySCF, in a triple-zeta basis with diffuse functions (quadruple zeta for CCSD(T)), on ωB97X-D3(BJ) structures, with a shared spin–orbit shift and, unless the value is vertical, zero-point energy. A member may never have been made. Each ion has the lowest form that any start reached. Other isomers weren't searched for, and may lie lower. The check that follows covers only the members that are marked as within it. On 16 measured thresholds of dissociative ionisation (of halomethanes, three hydrides and three carbonyls), ωB97M-V is off by a mean of 0.25 eV (2.1%), which passes the limit of 3% that was set beforehand, as do its trends."], "members": [{"member": "e⁻ + NHBr → NBr⁺ + H + 2 e⁻ (X = H)", "note": "In the reference determinant of B2GP-PLYP-D3(BJ), NBr⁺ is a mixture of spins (⟨S²⟩ is 1.01, against 0.75 for a pure doublet), which makes B2GP-PLYP-D3(BJ) less sure.", "ωB97M-V": 13.91, "PBE0-D3(BJ)": 13.95, "r²SCAN-D4": 13.92, "B2GP-PLYP-D3(BJ)": 13.95, "CCSD(T)": 13.75}, {"member": "e⁻ + NClBr → NBr⁺ + Cl + 2 e⁻ (X = Cl)", "note": "In the reference determinant of B2GP-PLYP-D3(BJ), NBr⁺ is a mixture of spins (⟨S²⟩ is 1.01, against 0.75 for a pure doublet), which makes B2GP-PLYP-D3(BJ) less sure.", "ωB97M-V": 12.56, "PBE0-D3(BJ)": 12.74, "r²SCAN-D4": 12.74, "B2GP-PLYP-D3(BJ)": 12.59, "CCSD(T)": 12.34}, {"member": "e⁻ + NBr2 → NBr⁺ + Br + 2 e⁻ (X = Br)", "note": "In the reference determinant of B2GP-PLYP-D3(BJ), NBr⁺ is a mixture of spins (⟨S²⟩ is 1.01, against 0.75 for a pure doublet), which makes B2GP-PLYP-D3(BJ) less sure.", "ωB97M-V": 11.96, "PBE0-D3(BJ)": 12.23, "r²SCAN-D4": 12.26, "B2GP-PLYP-D3(BJ)": 12.12, "CCSD(T)": 11.87}], "agreement": {"margin": 0.05, "all methods": {"on_each_member's_sign": {"agree": 3, "disagree": 0}, "on_each_pair's_order": {"agree": 3, "disagree": 0}}, "PBE0-D3(BJ) against ωB97M-V": {"on_each_member's_sign": {"agree": 3, "disagree": 0}, "on_each_pair's_order": {"agree": 3, "disagree": 0}, "mean_difference": 0.163, "mean_absolute_difference_as_percent_of_the_mean_size": 1.3, "mean_absolute_difference_in_changes_between_members_as_percent_of_their_mean_size": 11.8}, "r²SCAN-D4 against ωB97M-V": {"on_each_member's_sign": {"agree": 3, "disagree": 0}, "on_each_pair's_order": {"agree": 3, "disagree": 0}, "mean_difference": 0.163, "mean_absolute_difference_as_percent_of_the_mean_size": 1.3, "mean_absolute_difference_in_changes_between_members_as_percent_of_their_mean_size": 14.9}, "B2GP-PLYP-D3(BJ) against ωB97M-V": {"on_each_member's_sign": {"agree": 3, "disagree": 0}, "on_each_pair's_order": {"agree": 3, "disagree": 0}, "mean_difference": 0.0767, "mean_absolute_difference_as_percent_of_the_mean_size": 0.6, "mean_absolute_difference_in_changes_between_members_as_percent_of_their_mean_size": 6.7}, "CCSD(T) against ωB97M-V": {"on_each_member's_sign": {"agree": 3, "disagree": 0}, "on_each_pair's_order": {"agree": 3, "disagree": 0}, "mean_difference": -0.157, "mean_absolute_difference_as_percent_of_the_mean_size": 1.2, "mean_absolute_difference_in_changes_between_members_as_percent_of_their_mean_size": 6.7}}}, {"quantity": "the threshold at 0 K of dissociative attachment, with the electron on what remains, in eV", "methods_and_checks": ["A threshold is the least energy that an electron has to bring for the parts at rest, with no barrier or resonance calculated, and a negative one means that the step gives out energy. Single points in PySCF, in a triple-zeta basis with diffuse functions (quadruple zeta for CCSD(T)), on ωB97X-D3(BJ) structures, with a shared spin–orbit shift and, unless the value is vertical, zero-point energy. A member may never have been made. Each ion has the lowest form that any start reached. Other isomers weren't searched for, and may lie lower. Thresholds of attachment aren't checked against measurements."], "members": [{"member": "e⁻ + NHBr → NBr⁻ (as loosely held pieces) + H (X = H)", "note": "NBr⁻ has 1 stretched or broken N–Br bond (2.95 Å). Without the long bond, its pieces are N (Hirshfeld charge -0.15) and Br (Hirshfeld charge -0.85). So this value isn't comparable with an intact ion's.", "ωB97M-V": 2.18, "PBE0-D3(BJ)": 2.25, "r²SCAN-D4": 2.15, "B2GP-PLYP-D3(BJ)": 2.06, "CCSD(T)": 2.08}, {"member": "e⁻ + NClBr → NBr⁻ (as loosely held pieces) + Cl (X = Cl)", "note": "NBr⁻ has 1 stretched or broken N–Br bond (2.95 Å). Without the long bond, its pieces are N (Hirshfeld charge -0.15) and Br (Hirshfeld charge -0.85). So this value isn't comparable with an intact ion's.", "ωB97M-V": 0.84, "PBE0-D3(BJ)": 1.04, "r²SCAN-D4": 0.97, "B2GP-PLYP-D3(BJ)": 0.7, "CCSD(T)": 0.68}, {"member": "e⁻ + NBr2 → NBr⁻ (as loosely held pieces) + Br (X = Br)", "note": "NBr⁻ has 1 stretched or broken N–Br bond (2.95 Å). Without the long bond, its pieces are N (Hirshfeld charge -0.15) and Br (Hirshfeld charge -0.85). So this value isn't comparable with an intact ion's.", "ωB97M-V": 0.24, "PBE0-D3(BJ)": 0.53, "r²SCAN-D4": 0.49, "B2GP-PLYP-D3(BJ)": 0.23, "CCSD(T)": 0.2}], "agreement": {"margin": 0.05, "all methods": {"on_each_member's_sign": {"agree": 3, "disagree": 0}, "on_each_pair's_order": {"agree": 3, "disagree": 0}}, "PBE0-D3(BJ) against ωB97M-V": {"on_each_member's_sign": {"agree": 3, "disagree": 0}, "on_each_pair's_order": {"agree": 3, "disagree": 0}, "mean_difference": 0.187, "mean_absolute_difference_as_percent_of_the_mean_size": 17.2, "mean_absolute_difference_in_changes_between_members_as_percent_of_their_mean_size": 11.3}, "r²SCAN-D4 against ωB97M-V": {"on_each_member's_sign": {"agree": 3, "disagree": 0}, "on_each_pair's_order": {"agree": 3, "disagree": 0}, "mean_difference": 0.117, "mean_absolute_difference_as_percent_of_the_mean_size": 12.6, "mean_absolute_difference_in_changes_between_members_as_percent_of_their_mean_size": 14.4}, "B2GP-PLYP-D3(BJ) against ωB97M-V": {"on_each_member's_sign": {"agree": 3, "disagree": 0}, "on_each_pair's_order": {"agree": 3, "disagree": 0}, "mean_difference": -0.09, "mean_absolute_difference_as_percent_of_the_mean_size": 8.3, "mean_absolute_difference_in_changes_between_members_as_percent_of_their_mean_size": 6.7}, "CCSD(T) against ωB97M-V": {"on_each_member's_sign": {"agree": 3, "disagree": 0}, "on_each_pair's_order": {"agree": 3, "disagree": 0}, "mean_difference": -0.1, "mean_absolute_difference_as_percent_of_the_mean_size": 9.2, "mean_absolute_difference_in_changes_between_members_as_percent_of_their_mean_size": 6.2}}}]}